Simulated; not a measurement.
{"formula": "Hf2TiNi3PdAs4", "space_group": "Pm", "property": "electric field gradients and quadrupole couplings", "method": {"name": "r²SCAN", "program": "our DFT code", "known_error": "In our tests on 74 crystals, 83 quadrupole couplings of various elements lay typically 10% from the measured ones, and within 25% four times in five, though small ones can be far off."}, "notes": ["The gradients are for atoms at rest. Vzz is the tensor's principal value of largest size. A coupling is the size of eQVzz/h, for the isotope's tabulated quadrupole moment Q (Stone, IAEA, INDC(NDS)-0833, 2021). A site's number counts its element's sites in the structure's order.", "Spin–orbit coupling is left out, which can move the gradients at and beside Hf. In our tests it moved some heavy elements' by next to nothing, and Bi's in Bi₂Se₃ by over half."], "caution": "Some of these results are doubtful; see the notes after them.", "structure": {"cell": {"a": 6.311, "b": 3.761, "c": 7.356, "beta": 91.12}, "sites": [["Hf", "1a", 0, 0, 0], ["Hf", "1b", 0.0707, 0.5, 0.3718], ["Ti", "1a", 0.5004, 0, 0.8724], ["Ni", "1a", 0.3833, 0, 0.2491], ["Ni", "1b", 0.1765, 0.5, 0.7472], ["Ni", "1b", 0.6767, 0.5, 0.1279], ["Pd", "1a", 0.9049, 0, 0.6221], ["As", "1a", 0.3157, 0, 0.568], ["As", "1a", 0.7584, 0, 0.3046], ["As", "1b", 0.3029, 0.5, 0.0586], ["As", "1b", 0.7661, 0.5, 0.813]], "relaxed_in": "r²SCAN", "starting_structure": "a calculated one from the Open Quantum Materials Database"}, "values": {"sites": {"Hf1": {"Vzz_1e21_V_per_m2": -8.72, "asymmetry": 0.25, "isotope": "177Hf", "quadrupole_coupling_size_MHz": 711, "highest_NQR_line_MHz": 151}, "Hf2": {"Vzz_1e21_V_per_m2": 12.4, "asymmetry": 0.98, "isotope": "177Hf", "quadrupole_coupling_size_MHz": 1014, "highest_NQR_line_MHz": 195}, "Ti": {"Vzz_1e21_V_per_m2": -1.2, "asymmetry": 0.82, "isotope": "49Ti", "quadrupole_coupling_size_MHz": 7.17, "highest_NQR_line_MHz": 1.42}, "Ni1": {"Vzz_1e21_V_per_m2": -1.15, "asymmetry": 0.58, "isotope": "61Ni", "quadrupole_coupling_size_MHz": 4.5, "highest_NQR_line_MHz": 2.37}, "Ni2": {"Vzz_1e21_V_per_m2": 3.94, "asymmetry": 0.46, "isotope": "61Ni", "quadrupole_coupling_size_MHz": 15.4, "highest_NQR_line_MHz": 7.98}, "Ni3": {"Vzz_1e21_V_per_m2": 1.22, "asymmetry": 0.28, "isotope": "61Ni", "quadrupole_coupling_size_MHz": 4.76, "highest_NQR_line_MHz": 2.41}, "Pd": {"Vzz_1e21_V_per_m2": null}, "As1": {"Vzz_1e21_V_per_m2": 14.4, "asymmetry": 0.67, "Vzz_axis": "at 48° to its shortest bond (to Ni)", "isotope": "75As", "quadrupole_coupling_size_MHz": 108, "highest_NQR_line_MHz": 58.1}, "As2": {"Vzz_1e21_V_per_m2": -1.36, "asymmetry": 0.17, "Vzz_axis": "along b", "isotope": "75As", "quadrupole_coupling_size_MHz": 10.2, "highest_NQR_line_MHz": 5.13}, "As3": {"Vzz_1e21_V_per_m2": 4.06, "asymmetry": 0.41, "Vzz_axis": "towards a neighbouring Ni", "isotope": "75As", "quadrupole_coupling_size_MHz": 30.5, "highest_NQR_line_MHz": 15.7}, "As4": {"Vzz_1e21_V_per_m2": 11.1, "asymmetry": 0.02, "Vzz_axis": "at 14° to its shortest bond (to Ni)", "isotope": "75As", "quadrupole_coupling_size_MHz": 83.2, "highest_NQR_line_MHz": 41.6}}}, "ground_state": {"method": "r²SCAN", "program": "our DFT code", "energy_above_hull_meV_per_atom": 19, "magnetic_order": "none"}, "notes_on_the_results": {"notes": ["In 10²¹ V/m², Vzz comes out as −4.25 (asymmetry 0.06) at Pd. That isn't given as a value, since it's what is left of large parts that cancel, on which our codes have disagreed.", "By Löwdin's projections, As1's p orbital along the axis of Vzz holds 1.17 electrons, and the two across it 1.32 each on average; As3's p orbital along the axis of Vzz holds 1.32 electrons, and the two across it 1.32 each on average; As4's p orbital along the axis of Vzz holds 1.22 electrons, and the two across it 1.32 each on average. These counts move charge from anions to cations, so they compare only between sites with like neighbours, and to about 0.03 electron. In our tests an imbalance of under 0.2 electron followed the gradient poorly.", "The gradient at Ni1, Ni2 and Ni3 is less sure than the known error says. In our repeats of gradients over 0.3 × 10²¹ V/m² that passed our other checks, our DFT code's and VASP's sizes differed by over a quarter at 17 of 48 sites of Ni and 12 of 44 of Ir, against 4% of all others.", "At Hf1, Hf2, Ti, Ni1, Ni2 and Ni3, a coarser mesh of k-points may change the gradient by up to a quarter, or by 0.04 × 10²¹ V/m² where it is small.", "Where the asymmetry is near 1, Vzz's sign and axis say little."]}, "run_times": {"this_property": ["Our DFT code, r²SCAN single point with electric field gradients, 2 runs (11 atoms): 31 s (512 k-points) and 55 s (1,080 k-points) on 16 vCPUs (AMD EPYC).", "Our DFT code, r²SCAN single point (11 atoms, 512 k-points): 54 s on 16 vCPUs (AMD EPYC).", "Together these used 37 vCPU-minutes."]}}